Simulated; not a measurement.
{"formula": "ZnSiAs2", "space_group": "I-42d", "property": "core-level binding energy in X-ray photoemission", "of": {"line": "Zn 2p3/2"}, "method": {"name": "HSE06 without the valence electrons' spin–orbit coupling, with a core electron taken out of one atom in a supercell of 64 atoms, and the valence electrons relaxed (ΔSCF)", "program": "dft", "known_error": "In our tests without moments, this calculation in HSE06 put 15 measured lines of elements past Ti too low by 0.4 to 2.8 eV, so only differences between one element's crystals should be set against measurements."}, "notes": ["The hole leaves the supercell charged. The DFT code adds 0.17 eV for its periodic images, with the electrons' permittivity of 10.9 to 11.1 that it gives in r²SCAN.", "Counted from the valence band's top, an energy tells as much of that top as of the atom's charge, and a spectrum that is counted from the Fermi level would lie higher.", "The energies are the calculation's own, with no measured line to set their scale. In the supercell, the DFT code's search for a lower state of the electrons was off. Satellites, vibrations and surfaces are left out.", "The remaining notes are on the crystal's structure and ground state.", "The gap in r²SCAN is typically 20 to 30% too narrow, by our tests."], "structure": {"cell": {"a": 5.606, "c": 10.926}, "sites": [["Zn", "4a", 0, 0, 0], ["Si", "4b", 0, 0, 0.5], ["As", "8d", 0.2628, 0.25, 0.125]], "relaxed_in": "r²SCAN", "starting_structure": "a calculated one from the Materials Project"}, "values": {"binding_energy_from_the_valence_band_top_eV": 1018.53, "counted_from": "the valence band's top"}, "ground_state": {"method": "r²SCAN", "program": "dft", "energy_above_hull_meV_per_atom": 0, "magnetic_order": "none"}, "notes_on_the_results": {"notes": ["The same calculation in plain r²SCAN gives 1024.08 eV. Part of that difference is the core's own, and alike in all of the element's crystals."]}, "run_times": {"this_property": ["HSE06 single point (8 atoms, 72 k-points): 15 s on 16 vCPUs (AMD EPYC).", "r²SCAN DFPT permittivity and Born charges with their ground state (8 atoms, 5×5×5 k-mesh, 8×8×8 k-mesh for the density and further k-points of its own for the field's response): 33 s on 16 vCPUs (AMD EPYC).", "pydefect, image-charge correction: 2 s on 4 vCPUs (AMD EPYC).", "HSE06 ΔSCF core-level binding energy from a ground state and a spin-polarised core-hole run (64 atoms, 9 k-points): 42 min on 32 vCPUs (AMD EPYC).", "r²SCAN single point (8 atoms, 72 k-points): 7 s on 4 vCPUs (AMD EPYC).", "r²SCAN ΔSCF core-level binding energy from a ground state and a spin-polarised core-hole run (64 atoms, 9 k-points): 2.0 min on 16 vCPUs (AMD EPYC).", "Together these used 23 vCPU-hours."]}}